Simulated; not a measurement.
{"formula": "Sc4MgRh", "space_group": "F-43m", "property": "Bader charges", "method": {"name": "r²SCAN, with Bader's analysis of the density", "program": "our DFT code", "known_error": "In our tests on over 100 crystals, our DFT code's and VASP's mean charges of an element differed by 0.01 e in the median, and by about 0.3 e at most, in perchlorates, where our DFT code's match a calculation with all the electrons."}, "notes": ["Sites are numbered by element in the order of the structure's list, and are given only where an element's atoms differ by 0.05 e or more.", "A Bader charge is not an oxidation state: in a salt it's usually smaller, and in an alloy it also counts how the atoms share the space.", "Our own script averages the atoms' charges, and gives any maximum of the density on a bond between two like atoms of a non-metal or metalloid to those atoms.", "Electrons between the atoms, as in an electride, count as an atom's unless the density has a maximum there."], "caution": "The crystal's structure or ground state is in some doubt; see the notes after the results.", "values": {"mean_charges_e": {"Sc": 1.03, "Mg": -0.63, "Rh": -3.01}, "charges_of_unlike_sites_e": {"Sc1": 1.3, "Sc2": 0.69, "Sc3": 1.19}, "mean_basin_volumes_Å3": {"Sc": 16.9, "Mg": 25.0, "Rh": 36.2}, "electrons_outside_the_atoms_per_formula_unit": 0.48}, "structure": {"cell": {"a": 12.864}, "sites": [["Sc", "16e", 0.0968, 0.0968, 0.0968], ["Sc", "24f", 0.3145, 0, 0], ["Sc", "24g", 0.5622, 0.25, 0.25], ["Mg", "16e", 0.3313, 0.3313, 0.3313], ["Rh", "16e", 0.8913, 0.8913, 0.8913]], "relaxed_in": "r²SCAN", "starting_structure": "a calculated one from the Alexandria database"}, "ground_state": {"method": "r²SCAN", "program": "our DFT code", "energy_above_hull_meV_per_atom": 19, "magnetic_order": "ferromagnetic", "kind_of_order_is_decided_in_this_method": false}, "notes_on_the_results": {"notes": ["The density has maxima away from the nuclei, whose 0.48 electrons per formula unit belong to no atom.", "The basins leave out 3% of the cell, where the density is under 0.001 electrons per bohr³ or belongs to no atom.", "The remaining notes are on the crystal's structure and ground state.", "The magnetic order is undecided, since the lowest states are too close to rank with confidence. DFT often gives a metal weak moments that the real one lacks, so this one's may not be real."]}, "run_times": {"this_property": ["Our DFT code, r²SCAN single point with Bader charges (24 atoms, 6×6×6 k-mesh, spin-polarised): 46 s on 16 vCPUs (AMD EPYC)."]}}